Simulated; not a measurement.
{"formula": "K2CdGeSe4", "space_group": "I-4", "property": "refractive index and optical absorption", "method": {"name": "r²SCAN+rVV10 by independent particles, moved to HSE06's gap, without excitons, local fields, phonons or spin–orbit coupling", "program": "dft", "known_error": "In our tests on 54 crystals with direct gaps over 1.2 eV, it missed the refractive index measured below the gap by 3% on average, while Abbe numbers were about a quarter too high, and absorption near the edge was often only half the measured."}, "notes": ["The onsets share the error of HSE06's gap. In our tests on 150 semiconductors to which it gave 1 to 4 eV, HSE06 missed the measured gap by 0.3 eV on average, and was up to about 1 eV too narrow in ionic ones.", "The remaining notes are on the crystal's structure and ground state.", "The gap in r²SCAN+rVV10 is typically 20 to 30% too narrow, by our tests."], "structure": {"cell": {"a": 7.552, "c": 8.362}, "sites": [["K", "2a", 0, 0, 0], ["K", "2c", 0, 0.5, 0.25], ["Cd", "2b", 0, 0, 0.5], ["Ge", "2d", 0, 0.5, 0.75], ["Se", "8g", 0.1633, 0.2847, 0.6077]], "relaxed_in": "r²SCAN+rVV10", "starting_structure": "a calculated one from the Alexandria database"}, "values": {"refractive_index_at_long_wavelengths": 2.27, "electronic_permittivity": 5.17, "refractive_index_at_589_nm": 2.45, "refractive_index_at_589_nm_by_polarisation": {"across c": 2.5, "along c": 2.33}, "birefringence_at_long_wavelengths": 0.17, "birefringence_at_589_nm": 0.167, "abbe_number": null, "onset_of_direct_absorption_at_1_per_μm_eV": 2.6, "onset_above_band_gap_eV": 0.11, "onset_of_direct_absorption_at_10_per_μm_eV": 3.27, "direct_absorption_at_589_nm_per_μm": 0, "efficiency_of_an_ideal_solar_cell_0.5_μm_thick_by_direct_absorption_percent": 9.9}, "ground_state": {"method": "r²SCAN+rVV10", "program": "dft", "energy_above_hull_meV_per_atom": 42, "magnetic_order": "none"}, "notes_on_the_results": {"notes": ["Every transition is moved up by 0.48 eV, which makes the least direct gap 2.49 eV, as in HSE06. That is also its band gap.", "The transition across r²SCAN+rVV10's least direct gap, at Γ, is allowed: its Kane energy 2|p|²/m is 1.85 eV, as a mean over polarisations (0.00 across c and 5.5 along c).", "Some polarisation reaches 1 per μm at 2.50 eV, and at 3.11 eV all of them do, a spread of 0.60 eV. By axis, it is first reached at 3.11 eV across c and 2.50 eV along c.", "Up to 9 eV, the mean ε₂, smoothed by 0.1 eV, has 6 peaks, of which the lowest in energy and the most prominent are 4.2 at 3.4 eV, 4.8 at 4.3 eV, 7.4 at 5.4 eV and 7.6 at 6.1 eV.", "The mean index rises by 0.1949 from 656 to 486 nm, for an Abbe number of 7.4, which doesn't count, since the crystal absorbs at or near those wavelengths.", "Sunlight (AM1.5G) offers 6.3 mA/cm² above the band gap of 2.49 eV, of which a film 500 nm thick on a mirror, with no reflection at its front, absorbs 4.9. With only the radiative loss of a perfect absorber with that gap, a film's efficiency would be 9.9%.", "The remaining notes are on the crystal's structure and ground state.", "The crystal lies 42 meV per atom above another structure of this formula, one from Alexandria in space group I-42m."]}, "run_times": {"this_property": ["HSE06 single point with band energies (8 atoms, 45 k-points, bands at 6 k-points): 25 s on 16 vCPUs (Intel Xeon).", "r²SCAN+rVV10 single point with independent-particle optics (8 atoms, 4×4×4 k-mesh, 101 bands, k·p interpolation between the k-points): 75 s on 4 vCPUs (Intel Xeon).", "r²SCAN+rVV10 single point with independent-particle optics (8 atoms, 4×4×4 k-mesh, 1 k-point for the optics, 16 empty bands): 33 s on 4 vCPUs (Intel Xeon).", "Together these used 14 vCPU-minutes."]}}